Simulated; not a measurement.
{"formula": "CaNi2Zn9", "space_group": "P6/mmm", "property": "electric field gradients and quadrupole couplings", "method": {"name": "r²SCAN", "program": "our DFT code", "known_error": "In our tests on 74 crystals, 83 quadrupole couplings of various elements lay typically 10% from the measured ones, and within 25% four times in five, though small ones can be far off."}, "notes": ["The gradients are for atoms at rest. Vzz is the tensor's principal value of largest size. A coupling is the size of eQVzz/h, for the isotope's tabulated quadrupole moment Q (Stone, IAEA, INDC(NDS)-0833, 2021). A site's number counts its element's sites in the structure's order.", "The gradient at Ni is less sure than the known error says. In our repeats of gradients over 0.3 × 10²¹ V/m² that passed our other checks, our DFT code's and VASP's sizes differed by over a quarter at 17 of 48 sites of Ni and 12 of 44 of Ir, against 4% of all others."], "caution": "Some of these results are doubtful; see the notes after them.", "structure": {"cell": {"a": 8.275, "c": 3.042}, "sites": [["Ca", "1a", 0, 0, 0], ["Ni", "2c", "1/3", "2/3", 0], ["Zn", "3f", 0.5, 0, 0], ["Zn", "6m", 0.1928, 0.3856, 0.5]], "relaxed_in": "r²SCAN", "starting_structure": "a calculated one from the Alexandria database"}, "values": {"sites": {"Ca": {"Vzz_1e21_V_per_m2": 1.18, "asymmetry": 0.0, "isotope": "43Ca", "quadrupole_coupling_size_MHz": 1.17, "highest_NQR_line_MHz": 0.25}, "Ni": {"Vzz_1e21_V_per_m2": 2.77, "asymmetry": 0.0, "isotope": "61Ni", "quadrupole_coupling_size_MHz": 10.8, "highest_NQR_line_MHz": 5.42}, "Zn1": {"Vzz_1e21_V_per_m2": -8.91, "asymmetry": 0.36, "Vzz_axis": "at right angles to c (towards a neighbouring Ni)", "isotope": "67Zn", "quadrupole_coupling_size_MHz": 26.3, "highest_NQR_line_MHz": 7.69}, "Zn2": {"Vzz_1e21_V_per_m2": -3.5, "asymmetry": 0.34, "Vzz_axis": "at right angles to c", "isotope": "67Zn", "quadrupole_coupling_size_MHz": 10.3, "highest_NQR_line_MHz": 3.03}}}, "ground_state": {"method": "r²SCAN", "program": "our DFT code", "energy_above_hull_meV_per_atom": 129, "magnetic_order": "none"}, "notes_on_the_results": {"notes": ["At Ca and Ni, a coarser mesh of k-points may change the gradient by up to a quarter, or by 0.04 × 10²¹ V/m² where it is small.", "The remaining notes are on the crystal's structure and ground state.", "Another structure of this formula, one from Alexandria in space group I4_1/amd, lies 107 meV per atom below the crystal."]}, "run_times": {"this_property": ["Our DFT code, r²SCAN single point with electric field gradients (12 atoms, 1,344 k-points): 13 s on 16 vCPUs (Intel Xeon).", "Our DFT code, r²SCAN single point with electric field gradients (12 atoms, 576 k-points): 38 s on 4 vCPUs (Intel Xeon).", "Together these used 6.0 vCPU-minutes."]}}